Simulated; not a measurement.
{"formula": "K3Na3CoF8", "space_group": "R-3m", "property": "relaxed structure and formation energy", "method": {"name": "r²SCAN+U (U = 2.3 eV on Co)", "program": "dft", "known_error": "On oxides and halides with a U in our tests, it missed measured formation enthalpies by 0.03 eV per atom and volumes by 1% on average. Its competing phases and elements may have used any of our builds. Put on one zero, their energies agreed within 0.13 meV per atom in nine of ten, but about one magnetic run in fifty ended in another state."}, "notes": ["A learned potential took the relaxation's first steps, and DFT finished it. No distortion of lower symmetry was looked for, except any that an order of spins or orbitals brings, so the crystal may be unstable against one.", "The hull is built from a list of measured and predicted phases of these elements, in the same method. Most of those were relaxed by a learned potential and then loosely by DFT, which in a few left the potential's cell as it was.", "The energies of the metals with a U, and of O₂, F₂ and Cl₂, each have a shift that is fitted to measured formation enthalpies.", "In our tests on fluorides of Cr and Co, the method favoured the metal's higher valence by about 0.2 eV per metal atom, which bears on the energy above the hull.", "A label such as F1 counts that element's sites, in the structure's order.", "The formation energy is relative to bcc K, bcc Na, Co's fitted energy and F₂'s fitted energy.", "Our list of phases has no other structure of this formula, so none was compared.", "In our tests on five chlorides and bromides, the gap in r²SCAN with a U was up to 1.5 eV too narrow. We have tested no fluoride, whose gap may be several eV too narrow.", "r²SCAN+U can choose the wrong magnetic order, or give one to a crystal that really has none."], "caution": "Some of these results are doubtful; see the notes after them.", "structure": {"cell": {"a": 6.736, "c": 17.851}, "sites": [["K", "9d", 0.5, 0, 0.5], ["Na", "9e", 0.5, 0, 0], ["Co", "3a", 0, 0, 0], ["F", "6c", 0, 0, 0.2625], ["F", "18h", 0.1483, 0.8517, 0.0636]], "relaxed_in": "r²SCAN+U (U = 2.3 eV on Co)", "before_relaxation": {"source": "a calculated one from the Alexandria database", "space_group": "R-3m", "cell": {"a": 6.872, "c": 18.085}, "sites": [["K", "9d", 0.5, 0, 0.5], ["Na", "9e", 0.5, 0, 0], ["Co", "3a", 0, 0, 0], ["F", "6c", 0, 0, 0.2619], ["F", "18h", 0.1469, 0.8531, 0.064]]}}, "values": {"formation_energy_eV_per_atom": -2.824, "energy_above_hull_meV_per_atom": 47, "band_gap_eV": 4.0, "gap_is_direct": false, "least_direct_gap_eV": 4.04, "density_g_per_cm3": 2.82, "volume_Å3_per_atom": 15.59, "magnetic_order": "ferromagnetic", "kind_of_order_is_decided_in_this_method": false, "net_moment_μB_per_formula_unit": 3.0, "dimensions_of_bonding": 3, "is_polar": false, "nearest_neighbours_Å": {"Co–F": 2.07, "Na–F": 2.32, "K–F": 2.59}, "neighbours": {"K": "6 F (2 at 2.59 and 4 at 2.61 Å) [KF₆ octahedron, angles 70 to 110°]", "Na": "6 F (2 at 2.32 and 4 at 2.35 Å) [NaF₆ octahedron, angles 75 to 105°]", "Co": "6 F at 2.07 Å [CoF₆ octahedron]", "F1": "3 Na at 2.32 Å and 3 K at 2.59 Å", "F2": "1 Co at 2.07 Å, 2 Na at 2.35 Å and 2 K at 2.61 Å"}, "shortest_distances_of_other_pairs_Å": {"K–K": 3.37, "Na–Na": 3.37, "Na–Co": 3.37, "K–Na": 3.55, "K–Co": 3.55}, "lowest_mixture_of_other_formulas": [{"formula": "K2CoF4", "space_group": "I4/mmm", "share_of_atoms": 0.467, "formation_energy_eV_per_atom": -2.774, "structure_is_from": "the Materials Project"}, {"formula": "NaF", "space_group": "Fm-3m", "share_of_atoms": 0.4, "formation_energy_eV_per_atom": -2.962, "structure_is_from": "the Materials Project"}, {"formula": "KF", "space_group": "Fm-3m", "share_of_atoms": 0.133, "formation_energy_eV_per_atom": -2.939, "structure_is_from": "the Materials Project"}], "energy_above_that_mixture_meV_per_atom": 47}, "notes_on_the_results": {"notes": ["Another state ties with parallel spins, which are shown by convention.", "The lowest orders that were compared lie within 1 meV per magnetic atom of each other, so in this method the crystal would order only below about 10 K, if at all, unless other pairs of spins couple more strongly.", "Through its 6 F, Na shares edges with 4 Na and 2 Co. Through its 6 F, Co shares edges with 6 Na. That count leaves out K.", "The magnetic order is undecided, since the lowest states are too close to rank with confidence.", "Occupations of the d shells' natural orbitals, out of 1 for each spin, with U = 2.3 eV on Co: Co, majority 1.00 × 5 and minority 1.00 × 2, 0.09 × 2, 0.03.", "The electrons with a U may settle in several states, and this is the lowest that a search found in this cell.", "The band gap is indirect, from the zone-boundary point k = (0, 0.5, 1) to Γ. Both edges of the gap belong to the minority spin. The least direct gap within one spin lies at Γ. Here k is in the reciprocal axes of the conventional cell."]}, "run_times": {"relaxation_and_ground_state": ["The learned potential PET-OMat, first guess at the structure, which DFT may not use (15 atoms): 10 s on 4 vCPUs (AMD EPYC).", "r²SCAN+U single point, 3 runs (15 atoms): from 13 s (3×3×3 k-mesh, light settings) to 70 s (50 k-points, spin-polarised) on 4 vCPUs (Intel Xeon), summing to 2.0 min.", "r²SCAN+U search for the lowest filling of the orbitals, 2 runs (15 atoms, 16 k-points, spin-polarised, light settings): 10 s to 3.2 min each on 4 vCPUs (Intel Xeon).", "r²SCAN+U single point, 11 runs (spin-polarised): from 10 s (15 atoms, 3×3×3 k-mesh, light settings) to 33 s (15 atoms, 50 k-points) on 4 vCPUs (Intel Xeon), summing to 4.0 min.", "r²SCAN+U single point, 3 runs (spin-polarised): from 11 s (15 atoms, 6×6×6 k-mesh) to 59 s (30 atoms, 108 k-points) on 16 vCPUs (Intel Xeon), summing to 84 s.", "r²SCAN+U relaxation (15 atoms, 50 k-points, spin-polarised, 5 steps): 11 s on 16 vCPUs (Intel Xeon).", "r²SCAN+U single point with band energies, 2 runs (15 atoms, 6×6×6 k-mesh, spin-polarised): 13 s (bands at 9 k-points) and 14 s (bands at 32 k-points) on 16 vCPUs (Intel Xeon).", "Together these used 71 vCPU-minutes."]}}